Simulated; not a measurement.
{"formula": "VMoPd4", "space_group": "P4/mmm", "property": "orbital make-up of the electronic states", "method": {"name": "r²SCAN, with Löwdin's projections of the states", "program": "our DFT code", "known_error": "In our tests on 61 crystals, our DFT code and VASP agreed within 0.05 eV on a centre and 1 point on a share nine times in ten, but another choice of orbitals often changes a share by 10 to 60% of itself, and typically moves a centre by 0.1 eV, or by 0.3 for an early metal's d and 0.7 for a metal's p."}, "notes": ["Our DFT code projects the states on free atoms' orbitals, made orthogonal by Löwdin's method, and our own script averages over energy, so counts and shares are approximate.", "A shell's centre is the mean energy of the middle 80% of its filled states, over all its element's atoms, and its marks are the means around their 10% and 90% points. Its count includes its share of the bonds, so a formally empty shell has one too.", "Energies are from the Fermi level, and states are counted down to −12 eV, or −17 for V 3d and Mo 4d. A shell may have gaps between its marks, so its centre is a mean and needn't be a level. Weight in a distant band can pull a mark far out, and the centre too.", "Densities of states are of both spins, and are converged to about 5%, except beside narrow peaks and in dips. Those at the Fermi level are averaged over about 0.1 eV, so beside a steep edge they take in its tail.", "The rest of the states lies in shells that aren't named, such as most elements' outer s, or in no orbital, as between the atoms. Most metals' empty p shells aren't projected on, so their neighbours' counts and shares take in part of that weight.", "The remaining notes are on the crystal's structure and ground state.", "r²SCAN can give a metal moments that are too large, or that the real one lacks, and can choose the wrong order."], "caution": "The crystal's structure or ground state is in some doubt; see the notes after the results.", "values": {"filled_shells": {"V 3d": {"electrons_per_atom": 3.8, "centre_eV": -1.88, "lower_mark_eV": -4.5, "upper_mark_eV": -0.3}, "Mo 4d": {"electrons_per_atom": 5.1, "centre_eV": -2.76, "lower_mark_eV": -5.3, "upper_mark_eV": -0.5}, "Pd 4d": {"electrons_per_atom": 9.2, "centre_eV": -3.33, "lower_mark_eV": -5.2, "upper_mark_eV": -1.3}}, "states_at_the_fermi_level_per_eV_per_atom": 0.65, "mean_states_per_eV_per_atom_in_ranges_from_the_fermi_level": {"−1.5 to 0 eV": 0.93, "−0.3 to 0 eV": 0.69, "0 to 0.3 eV": 0.68, "0 to 1.5 eV": 0.78}, "shares_at_the_fermi_level_percent": {"Pd 4d": 37, "V 3d": 26, "Mo 4d": 26, "the rest": 11}, "states_at_the_fermi_level_per_eV_per_atom_of_its_element": {"V 3d": 1.01, "Mo 4d": 1.0, "Pd 4d": 0.36}}, "structure": {"cell": {"a": 2.75, "c": 11.709}, "sites": [["V", "1a", 0, 0, 0], ["Mo", "1d", 0.5, 0.5, 0.5], ["Pd", "2g", 0, 0, 0.3348], ["Pd", "2h", 0.5, 0.5, 0.1572]], "relaxed_in": "r²SCAN", "starting_structure": "a calculated one from the Alexandria database"}, "ground_state": {"method": "r²SCAN", "program": "our DFT code", "energy_above_hull_meV_per_atom": 23, "magnetic_order": "antiferromagnetic"}, "notes_on_the_results": {"notes": ["Within 1.5 eV of the Fermi level the density of states, per eV and atom and averaged over about 0.1 eV, is highest (1.50) at the lower end of that range. Within 1.5 eV of the Fermi level it is lowest (0.64) at −0.05 eV.", "The remaining notes are on the crystal's structure and ground state.", "In its magnetic order, a distortion strains the crystal by up to 0.3%, which is averaged out in the structure that is given."]}, "run_times": {"this_property": ["Our DFT code, r²SCAN single point with density of states (12 atoms, 637 k-points, 3,456-point k-mesh for the density of states, spin-polarised): 2.2 min on 16 vCPUs (AMD EPYC)."]}}